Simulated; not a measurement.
{"formula": "CaCoTe2O8", "space_group": "Cmmm", "property": "effective masses", "method": {"name": "r²SCAN+U without spin–orbit coupling or phonons, as the bare bands' conductivity masses, averaged over each edge's carriers at 300 K", "program": "The DFT code and BoltzTraP2 26.3.1"}, "notes": ["A carrier's mass is the harmonic mean over directions.", "The distance to the next band is the least at one k-point, among the states within 0.1 eV of the edge.", "The masses are averaged over magnetic domains.", "The moments are held in their order, which a real crystal may have lost at 300 K. Another order, even of nearly the same energy, can halve or double a heavy mass.", "These masses can depend strongly on the U, and with the same U two codes differed by a quarter in one of our tests. Real carriers in such a crystal may hop as small polarons, which are left out.", "The remaining notes are on the crystal's structure and ground state.", "In our tests on oxides, the gap in r²SCAN with a U missed measured ones by 0.5 eV on average, and was about as often too wide as too narrow.", "r²SCAN+U can choose the wrong magnetic order, or give one to a crystal that really has none."], "caution": "Some of these results are doubtful; see the notes after them.", "values": {"electron_mass_mₑ": 0.44, "electron_masses_by_direction_mₑ": {"along c": 0.33, "along a": 0.4, "along b": 0.77}, "electron_density_of_states_mass_mₑ": 0.46, "effective_density_of_conduction_states_at_300_K_per_cm3": 7.7e+18, "distance_to_the_next_conduction_band_of_its_spin_eV": 1.11, "hole_mass_mₑ": 5.1, "hole_masses_by_direction_mₑ": {"along c": 2.6, "along b": 9.0, "along a": 10}, "hole_density_of_states_mass_mₑ": 5.5, "effective_density_of_valence_states_at_300_K_per_cm3": 3.3e+20, "distance_to_the_next_valence_band_of_its_spin_eV": 0.2}, "structure": {"cell": {"a": 6.622, "b": 7.125, "c": 6.241}, "sites": [["Ca", "2a", 0, 0, 0], ["Co", "2d", 0, 0, 0.5], ["Te", "4l", 0, 0.5, 0.2549], ["O", "4i", 0, 0.3264, 0], ["O", "4j", 0, 0.3153, 0.5], ["O", "8o", 0.2202, 0, 0.2642]], "relaxed_in": "r²SCAN+U (U = 2.3 eV on Co)", "starting_structure": "a calculated one from the Alexandria database"}, "ground_state": {"method": "r²SCAN+U", "program": "dft", "energy_above_hull_meV_per_atom": 109, "magnetic_order": "antiferromagnetic"}, "notes_on_the_results": {"notes": ["The magnetic cell is twice as large as the crystal's primitive cell. That folds the bands, so the next band can be the same one, brought from another wavevector."], "on_the_method": {"known_error": "We have no test on magnets or on bands as narrow as its holes', whose masses depend strongly on the functional and the U, and whose real carriers often hop as small polarons."}}, "run_times": {"this_property": ["r²SCAN+U single point with band energies, 6 runs (24 atoms, 128 k-points, spin-polarised): from 29 s (bands at 66 k-points) to 67 s (bands at 320 k-points) on 16 vCPUs (AMD EPYC), summing to 4.8 min.", "BoltzTraP2, band interpolation and Boltzmann transport (24 atoms, 10 bands, 560 irreducible k-points): 36 s on 4 vCPUs (AMD EPYC).", "Together these used 79 vCPU-minutes."]}}